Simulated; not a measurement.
{"formula": "Ba5NiAg", "space_group": "C2/c", "property": "plasma frequency and Fermi velocity", "method": {"name": "r²SCAN", "program": "The DFT code and BoltzTraP2 26.3.1", "known_error": "In our tests on 28 metals, its plasma frequencies missed the measured ones by 13% in the median and were mostly too high, most of all in the magnets Fe and FeSn, at 1.7 and 2.6 times the measured."}, "notes": ["BoltzTraP2 interpolated the bands from 1784 irreducible k-points. The sums over the Fermi surface are at 300 K, without spin–orbit coupling. The plasma frequency is Drude's, unscreened. All electrons are taken to have one mean free path λ, which isn't calculated. Correlations that make electrons heavier are left out.", "These are the figures of the magnetic order that is given, and can change much with that order."], "caution": "The crystal's structure or ground state is in some doubt; see the notes after the results.", "values": {"plasma_frequency_eV": 1.56, "rms_fermi_velocity_1e5_m_per_s": 2.41, "resistivity_times_mean_free_path_1e-16_ohm_m2": 52.1, "lowest_plasma_frequency_eV": 1.45, "highest_plasma_frequency_eV": 1.69, "resistivity_times_mean_free_path_along_best_axis_1e-16_ohm_m2": 44.7, "resistivity_times_mean_free_path_along_worst_axis_1e-16_ohm_m2": 61.3, "spin_polarisation_of_current_percent": 12}, "structure": {"cell": {"a": 13.81, "b": 9.741, "c": 11.401, "beta": 113.06}, "sites": [["Ba", "4e", 0, 0.0861, 0.25], ["Ba", "8f", 0.0517, 0.3025, 0.9672], ["Ba", "8f", 0.2386, 0.0723, 0.6399], ["Ni", "4a", 0, 0, 0], ["Ag", "4e", 0, 0.43, 0.25]], "relaxed_in": "r²SCAN", "starting_structure": "a calculated one from the Alexandria database"}, "ground_state": {"method": "r²SCAN", "program": "dft", "energy_above_hull_meV_per_atom": 75, "magnetic_order": "ferromagnetic", "kind_of_order_is_decided_in_this_method": false}, "notes_on_the_results": {"notes": ["The plasma frequency is 1.69 eV along b, 1.52 at 12° from [10−1] and 1.45 along [101], with a root mean square of 1.56.", "The resistivity times λ is 44.7 × 10⁻¹⁶ Ω m² along b, 53.0 at 11° from c and 61.3 at 11° from the normal to the bc plane, with a harmonic mean of 52.1.", "The mean plasma frequency is 1.17 eV for the majority spin and 1.03 eV for the minority spin, which add in squares. In these sums the two spins have 0.51 and 0.30 states per eV and atom, with root-mean-square velocities of 2.28 and 2.63 × 10⁵ m/s. With one relaxation time, the current's spin polarisation is 12%, in favour of the majority spin.", "The remaining notes are on the crystal's structure and ground state.", "The magnetic order is undecided, since no order with opposed spins was tried. DFT often gives a metal weak moments that the real one lacks, so this one's may not be real."]}, "run_times": {"this_property": ["r²SCAN single point with band energies, 12 runs (14 atoms, 144 k-points, spin-polarised): from 94 s (bands at 42 k-points) to 5.9 min (bands at 234 k-points) on 16 vCPUs, summing to 40 min.", "BoltzTraP2, band interpolation and Boltzmann transport, 5 runs (14 atoms): from 4 s (20 bands, 42 irreducible k-points) to 22 s (21 bands, 1,784 irreducible k-points) on 4 vCPUs (AMD EPYC), summing to 42 s.", "Together these used 11 vCPU-hours."]}}